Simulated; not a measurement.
{"formula": "Ta2W", "space_group": "Cmcm", "property": "plasma frequency and Fermi velocity", "method": {"name": "r²SCAN", "program": "The DFT code and BoltzTraP2 26.3.1", "known_error": "In our tests on 28 metals, its plasma frequencies missed the measured ones by 13% in the median and were mostly too high, most of all in the magnets Fe and FeSn, at 1.7 and 2.6 times the measured."}, "notes": ["BoltzTraP2 interpolated the bands from 2423 irreducible k-points. The sums over the Fermi surface are at 300 K, without spin–orbit coupling. The plasma frequency is Drude's, unscreened. All electrons are taken to have one mean free path λ, which isn't calculated. Correlations that make electrons heavier are left out."], "structure": {"cell": {"a": 3.252, "b": 13.705, "c": 4.637}, "sites": [["Ta", "4c", 0, 0.0803, 0.25], ["Ta", "4c", 0, 0.7555, 0.25], ["W", "4c", 0, 0.416, 0.25]], "relaxed_in": "r²SCAN", "starting_structure": "a calculated one from the Alexandria database"}, "values": {"plasma_frequency_eV": 6.63, "rms_fermi_velocity_1e5_m_per_s": 5.96, "resistivity_times_mean_free_path_1e-16_ohm_m2": 7.16, "lowest_plasma_frequency_eV": 5.72, "highest_plasma_frequency_eV": 7.64, "resistivity_times_mean_free_path_along_best_axis_1e-16_ohm_m2": 5.29, "resistivity_times_mean_free_path_along_worst_axis_1e-16_ohm_m2": 9.77}, "ground_state": {"method": "r²SCAN", "program": "dft", "energy_above_hull_meV_per_atom": 0, "magnetic_order": "none"}, "notes_on_the_results": {"notes": ["The plasma frequency is 7.64 eV along a, 6.38 along c and 5.72 along b, with a root mean square of 6.63. On their own k-mesh, these sums have 0.81 states per eV and atom at the Fermi level.", "The resistivity times λ is 5.29 × 10⁻¹⁶ Ω m² along a, 7.84 along c and 9.77 along b, with a harmonic mean of 7.16."]}, "run_times": {"this_property": ["r²SCAN single point with band energies (6 atoms, 450 k-points, bands at 144 k-points): 14 s on 4 vCPUs (AMD EPYC).", "r²SCAN single point with band energies, 7 runs (6 atoms, 450 k-points): from 6 s (bands at 342 k-points) to 12 s (bands at 1,212 k-points) on 16 vCPUs, summing to 64 s.", "BoltzTraP2, band interpolation and Boltzmann transport, 4 runs (6 atoms, 8 bands): from 11 s (342 irreducible k-points) to 49 s (2,423 irreducible k-points) on 4 vCPUs (AMD EPYC), summing to 84 s.", "Together these used 24 vCPU-minutes."]}}